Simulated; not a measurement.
{"formula": "Y2Au5F21", "space_group": "P2/c", "property": "point defect", "of": {"defect": "Au vacancy", "site_is_one_of": [["Au", "2e", 0, 0.9738, 0.25], ["Au", "4g", 0.1931, 0.4387, 0.7072], ["Au", "4g", 0.3728, 0.1736, 0.0976]]}, "method": {"name": "r²SCAN supercell at one k-point, searched from several starting structures in PBEsol, corrected for its size, and set against HSE06's band edges", "program": "VASP 6.6.1, with our DFT code for the band edges and the permittivity, and pydefect 0.10.1 for the correction"}, "notes": ["Charges from +1 to −3 were calculated, in a supercell of 112 atoms whose images lie 12.0 Å apart. There, at one mean-value k-point, away from Γ, VASP relaxed 26 defect structures with PBEsol, and then, with r²SCAN, the best at each charge that the defect held. A relaxation stops, often at its first step in the second functional, once it is predicted to gain under 4 meV more in the first or 8 meV in the second, and that gain is counted. One that runs out of steps may have up to 50 meV left. The size correction (after Kumagai and Oba) uses a static permittivity of 5.1 to 6.3 by axis.", "The band edges are HSE06's, by our DFT code, 4.1 eV apart. Aligned by the mean electrostatic potential, HSE06's valence-band top lies 1.08 eV below r²SCAN's, and its conduction-band bottom 0.67 eV above r²SCAN's, whose gap is 2.39 eV with the supercell's settings. These values leave out spin–orbit coupling, which narrows the ground state's gap by 0.14 eV. Unless it is said below, a deep level stays put while those edges move, so its depth changes by that edge's shift.", "Only the nearest neighbours are listed, so longer bonds may be left out.", "The remaining notes are on the crystal's structure and ground state.", "In our tests on compounds of Rh, Ir, Pd, Pt or Au with oxygen or a halogen, the gap in r²SCAN was typically 30 to 50% narrower than HSE06's, which may itself be too wide.", "With spin–orbit coupling a gap in r²SCAN is usually too narrow, so it needn't be nearer the real one than the gap without."], "caution": "Some of these results are doubtful; see the notes after them.", "values": {"stable_charges": null, "transition_levels": null, "formation_energy_with_fermi_level_at_valence_band_top_eV": null, "formation_energy_with_fermi_level_in_mid_gap_eV": null}, "structure": {"cell": {"a": 9.006, "b": 7.952, "c": 14.763, "beta": 126.43}, "sites": [["Y", "4g", 0.3137, 0.3296, 0.4983], ["Au", "2e", 0, 0.9738, 0.25], ["Au", "4g", 0.1931, 0.4387, 0.7072], ["Au", "4g", 0.3728, 0.1736, 0.0976], ["F", "2b", 0.5, 0.5, 0], ["F", "4g", 0.0342, 0.46, 0.416], ["F", "4g", 0.101, 0.1983, 0.8619], ["F", "4g", 0.1028, 0.1422, 0.369], ["F", "4g", 0.1939, 0.2953, 0.6018], ["F", "4g", 0.1922, 0.4145, 0.311], ["F", "4g", 0.2437, 0.1636, 0.1628], ["F", "4g", 0.3608, 0.417, 0.1056], ["F", "4g", 0.3789, 0.0681, 0.5913], ["F", "4g", 0.4135, 0.3198, 0.8224], ["F", "4g", 0.4826, 0.1739, 0.4621]], "relaxed_in": "r²SCAN", "starting_structure": "a measured one from the Crystallography Open Database"}, "ground_state": {"method": "r²SCAN", "program": "our DFT code", "energy_above_hull_meV_per_atom": 0, "magnetic_order": "none"}, "notes_on_the_results": {"notes": ["The defect's levels aren't settled, since at a charge of +1 and −1 a run didn't finish or didn't settle.", "The study goes on without counting those runs of the defect, so none of the numbers below is settled. As the Fermi level rises through the gap, the defect's charge goes from +1 to 0, then −1, then −3. (+1/0) lies 1.46 eV above the valence-band top and 2.68 eV below the conduction-band bottom. (0/−1) lies 1.58 eV above the valence-band top and 2.56 eV below the conduction-band bottom. (−1/−3) lies 2.80 eV above the valence-band top and 1.34 eV below the conduction-band bottom. It takes more than one electron at once (negative U), and there the charge −2 lies 0.32 eV higher.", "At a charge of −3, one F atom nearby moves 1.7 Å away from the site, and then has 1 Y at 2.08 Å and 1 F at 2.51 Å, while one other F atom moves 1.7 Å away from the site. At a charge of −1, one F atom nearby moves 1.4 Å, and then has 1 F at 1.55 Å, while 5 other F atoms move 0.7 to 1.0 Å. At a charge of 0, with one unpaired electron and 84% of the atoms' spin on one F and one Au, one F atom nearby moves 2.1 Å, into the empty site, and then has 1 F at 1.55 Å, while one other F atom moves 1.1 Å away from the site. At a charge of +1, one F atom nearby moves 2.4 Å, into the empty site, and then has 1 F at 1.55 Å, while one other F atom moves 1.4 Å away from the site.", "Formation energy, not settled: 3.98 eV with the Fermi level in mid-gap (3.01 eV at the valence-band top and −0.78 eV at the conduction-band bottom), under the conditions of growth that favour the defect most, with a chemical potential, counted from the element at 0 K, of −1.43 eV for Au, in equilibrium with F₂ gas at 1000 K and 1 bar and solid YF₃ from the Materials Project. Under the conditions that favour it least, it costs 1.43 eV more. Where the energy is below zero, the defect would form until it had moved the Fermi level.", "At a charge of −3 the defect can capture a hole from the valence-band top, which frees 2.47 eV. Its luminescence isn't settled, since its levels aren't, so these numbers are only for information. The atoms then move, by 2.6 amu^½ Å in mass-weighted distance, and give 0.47 eV to phonons, so the emission peaks at 2.00 eV. Of that relaxation, 0.29 eV is the correction for the cell's size, mostly for the ions' polarisation beyond it. The motion and its forces are only those within the cell. By the forces that set off that motion, the phonons' mean energy is 34 meV, and so the Huang–Rhys factor is 14. That makes the band 0.30 eV wide at half its height in the cold, and 0.39 eV at 300 K. The two states' parabolas cross 2.1 eV up, which is the classical barrier to capture without light. Any error in HSE06's gap passes into these energies. This capture is at the level (−2/−3), 2.47 eV above the valence-band top and 1.67 eV below the conduction-band bottom. That isn't among the levels above, since the state at a charge of −2 misses being stable by 0.32 eV where it comes nearest. In that state, with one unpaired electron and 65% of the atoms' spin on four F, one F atom nearby moves 1.7 Å away from the site, and then has 1 Y at 2.15 Å and 3 F at 2.47 to 2.62 Å, while one other F atom moves 1.7 Å away from the site.", "At a charge of +1 and −1 at least one starting structure didn't settle, or rearranged the whole cell, and is left out. It didn't settle on every site, so a lower one may have been missed. At a charge of −1 or above, the vacancy's holes can bond the anions around it in many ways. So further starting structures brought those anions together, or moved one towards the empty site. The most promising new structures, if any, were also relaxed in r²SCAN, and count where it finds them clearly lower. A still lower one isn't ruled out. Not every starting structure settled in the search for a distortion that traps a hole at a charge of −3, so a lower state at a charge of −2 may have been missed.", "These further numbers aren't settled. At a charge of −2 the search for a trapped hole found one that is bound by 3.02 eV, but its level reached the gap's other edge, where this method can't follow it.", "The remaining notes are on the crystal's structure and ground state.", "The ground state's band edges weren't searched for again with spin–orbit coupling, so its gap with that may be too wide."], "on_the_method": {"known_error": "This sort of defect wasn't checked systematically, but donors' levels deeper than 0.1 eV were 0.4 eV from measured ones on average, and anion vacancies' 0.6 eV; formation energies were 0.5 eV off for Schottky and Frenkel pairs, nearly all in halides, and a like calculation of neutral oxygen vacancies was 0.8 eV off."}}, "run_times": {"this_property": ["Our DFT code, r²SCAN single point (56 atoms, 18 k-points): 17 s on 16 vCPUs (AMD EPYC).", "Our DFT code, HSE06 single point with band energies (56 atoms, 12 k-points, bands at 1 k-point): 5.2 min on 32 vCPUs (AMD EPYC).", "Our DFT code, r²SCAN single point with band energies (56 atoms, 24 k-points, bands at 4 k-points): 22 s on 16 vCPUs (AMD EPYC).", "Our DFT code, r²SCAN DFPT Γ-point phonons, permittivity and Born charges with their ground state (56 atoms, 24 k-points, further k-points of its own for the field's response): 10 min on 16 vCPUs (AMD EPYC).", "pydefect, finite-size charge corrections, 28 runs: 2 to 4 s each on 4 vCPUs, summing to 70 s.", "Its runs, timed or not, include those on the perfect crystal, and any on an element, but not those behind its hull of competing phases."]}}